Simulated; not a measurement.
{"formula": "La4AuN2", "space_group": "Cmcm", "property": "magnetic ground state among collinear orders", "method": {"name": "r²SCAN", "program": "dft", "known_error": "On metals with no moment on V to Ni or in an f shell in our tests, it told rightly whether a magnet has a net moment or is an antiferromagnet in 4 of 7, gave moments to 7 of 18 that have no magnetic order, and made weak magnets' moments several times too large. Its competing phases and elements may have used any of our builds. Put on one zero, their energies agreed within 0.13 meV per atom in nine of ten, but about one magnetic run in fifty ended in another state."}, "notes": ["The moments are spins alone, and a site's is that within a sphere whose radius is about 0.4 of its atom's shortest bond.", "A label such as La1 counts that element's sites, in the structure's order.", "The values leave out spin–orbit coupling."], "caution": "Some of these results are doubtful; see the notes after them.", "values": {"magnetic_order": "antiferromagnetic", "kind_of_order_is_decided_in_this_method": true, "net_moment_μB_per_formula_unit": 0.0, "site_moments_μB": {"La1": [0.01, -0.01], "La2": [0.1, -0.1], "La3": [0.05, -0.05], "Au": [0.03, -0.03]}, "list_of_orders": [{"order": "spins opposed in all of the La2–La2 pairs at 6.64 Å and half at 7.14 Å", "energy_meV_per_magnetic_atom": -1.1}, {"order": "spins opposed in all of the La2–La2 pairs at 6.64 Å and all at 7.14 Å", "energy_meV_per_magnetic_atom": -0.8}, {"order": "the ground state's order (spins opposed in all of the La3–La3 pairs at 3.53 Å, all of the La2–La3 pairs at 5.37 Å, all of the La2–La2 pairs at 6.64 Å and none at 7.14 Å)", "energy_meV_per_magnetic_atom": -0.7}, {"order": "parallel spins", "energy_meV_per_magnetic_atom": 0}]}, "structure": {"cell": {"a": 3.805, "b": 12.733, "c": 13.769}, "sites": [["La", "4a", 0, 0, 0], ["La", "4c", 0, 0.429, 0.25], ["La", "8f", 0, 0.2629, 0.6071], ["Au", "4c", 0, 0.1106, 0.25], ["N", "8f", 0, 0.3613, 0.05]], "relaxed_in": "r²SCAN", "starting_structure": "a calculated one from the Alexandria database"}, "ground_state": {"method": "r²SCAN", "program": "dft", "energy_above_hull_meV_per_atom": 94}, "notes_on_the_results": {"notes": ["By their coarse meshes of k-points, the list's energies can be several meV off.", "Spins are opposed in all of the La3–La3 pairs at 3.52 Å and in none of the La2–La3 pairs at 3.67 Å. The pairs that N bridges at over 140° are La–N–La at 5.35 Å (167°), all opposed. Each spin is spread over several atoms or lies between them. The spin density's absolute value adds up to 1.15 μB per formula unit, and the moments within atomic spheres, without their signs, to 0.25. The state that counts as parallel spins has a net moment of 0.77 μB per formula unit. DFT often gives a metal weak moments that the real one lacks, so this one's may not be real.", "This is the lowest state found from 19 collinear starts. The list's distances and energies, per magnetic atom, are from rougher runs with fewer k-points, on the structure relaxed from parallel spins. With the two compared states relaxed and with the full k-points, this state lies 2.0 meV per magnetic atom below parallel spins. Most of the moment lies outside the spheres of the atoms that count as magnetic, so these energies aren't couplings between those atoms' spins. The list leaves out the starts that lost their opposed spins, or that were compared only on other k-points, and some higher states. With the full k-points, the start that is lowest in the list ends 1.2 meV per magnetic atom above this order, before either is relaxed. On the structure relaxed from parallel spins, this order lies 1.7 meV per magnetic atom below them with the full k-points, and 1.5 below them with a finer mesh. The atoms that count as magnetic here are 3/4 of the La."]}}